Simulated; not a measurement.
{"series": "A free film of Hf0.5Zr0.5O2 with faces that come from the fluorite cube's {100}, 8 layers of cations thick, at its crystal's own lattice, with 2 × (O replaced by 2 F) on each face of the cell", "what_changes": "the phase and its face", "about": "These values are gathered from the members' own records, and the series may have further members that aren't given here. A pair of members is compared in the methods that have both. The methods disagree on it if two put it in opposite orders, each by more than any stated margin, and it's otherwise too close to tell if one is within that margin. Signs are counted likewise. A percentage is null where the mean size is within the margin. Agreement between methods doesn't show that they're right.", "quantities": [{"quantity": "the mean surface energy of its two faces, against free HF and H2O at 0 K, in J/m²", "methods_and_checks": ["Single points, in VASP unless another code is named, on r²SCAN+rVV10 structures that the learned potential PET-MAD searched, at 0 K with static nuclei. One-shot HSE06 is HSE06's energy and levels on r²SCAN+rVV10's orbitals, without self-consistency. It hasn't been checked against measurements. A search with twice the effort, from another seed, found a lower form, by over 0.02 J/m², in 3 of 34 films with an ending or moved ions that keep their phase. The largest gain was 0.09 J/m², or 8% of their mean surface energy. The records give the forms so found, but a film with no such start may have missed as much."], "members": [{"member": "monoclinic (P2₁/c), (001)", "r²SCAN+rVV10": -0.957, "r²SCAN": -1.099, "PBEsol": -0.909, "LDA": -1.032, "one-shot HSE06": -0.973, "HSE06": -0.977}, {"member": "polar orthorhombic (Pca2₁), (001)", "note": "It has left its phase, as it was cut, and its middle fits the monoclinic (P2₁/c) crystal."}, {"member": "polar orthorhombic (Pca2₁), (010)", "note": "It lies on another cut of the crystal than the one that breaks the fewest bonds, on which it ended higher or left its phase. Like films may lie on either cut, and a difference between them can be mainly due to that. The bare film that its change counts from lies on another cut of the crystal, so that change includes rearranging the film from one cut to the other. The bare film that its change counts from is only metastable, 0.12 J/m² over one that has left the phase, in r²SCAN+rVV10.", "r²SCAN+rVV10": -1.316, "r²SCAN": -1.463, "PBEsol": -1.212, "LDA": -1.369, "one-shot HSE06": -1.313, "HSE06": -1.317}, {"member": "polar orthorhombic (Pca2₁), (100)", "r²SCAN+rVV10": -1.089, "r²SCAN": -1.238, "PBEsol": -1.026, "LDA": -1.152, "one-shot HSE06": -1.089, "HSE06": -1.094}, {"member": "tetragonal (P4₂/nmc), (001)", "note": "A film that we count as having left this phase is 0.41 J/m² lower in r²SCAN+rVV10. Any faces with which it leaves its phase are passed over, so its faces needn't be those that it has at other thicknesses.", "r²SCAN+rVV10": -0.864, "r²SCAN": -1.005, "PBEsol": -0.764, "LDA": -0.975, "one-shot HSE06": -0.811, "HSE06": -0.816}, {"member": "tetragonal (P4₂/nmc), (110)", "note": "A film that we count as having left this phase is 0.27 J/m² lower in r²SCAN+rVV10. Any faces with which it leaves its phase are passed over, so its faces needn't be those that it has at other thicknesses. The bare film that its change counts from is only metastable, 0.56 J/m² over one that has left the phase, in r²SCAN+rVV10.", "r²SCAN+rVV10": -1.376, "r²SCAN": -1.527, "PBEsol": -1.263, "LDA": -1.418, "one-shot HSE06": -1.375, "HSE06": -1.377}], "agreement": {"margin": 0.02, "all methods": {"on_each_member's_sign": {"agree": 5, "disagree": 0}, "on_each_pair's_order": {"agree": 10, "disagree": 0}}, "r²SCAN against r²SCAN+rVV10": {"on_each_member's_sign": {"agree": 5, "disagree": 0}, "on_each_pair's_order": {"agree": 10, "disagree": 0}, "mean_difference": -0.146, "mean_absolute_difference_as_percent_of_the_mean_size": 13.0, "mean_absolute_difference_in_changes_between_members_as_percent_of_their_mean_size": 2.0}, "PBEsol against r²SCAN+rVV10": {"on_each_member's_sign": {"agree": 5, "disagree": 0}, "on_each_pair's_order": {"agree": 10, "disagree": 0}, "mean_difference": 0.0856, "mean_absolute_difference_as_percent_of_the_mean_size": 7.6, "mean_absolute_difference_in_changes_between_members_as_percent_of_their_mean_size": 12.4}, "LDA against r²SCAN+rVV10": {"on_each_member's_sign": {"agree": 5, "disagree": 0}, "on_each_pair's_order": {"agree": 10, "disagree": 0}, "mean_difference": -0.0688, "mean_absolute_difference_as_percent_of_the_mean_size": 6.1, "mean_absolute_difference_in_changes_between_members_as_percent_of_their_mean_size": 11.6}, "one-shot HSE06 against r²SCAN+rVV10": {"on_each_member's_sign": {"agree": 5, "disagree": 0}, "on_each_pair's_order": {"agree": 10, "disagree": 0}, "mean_difference": 0.0082, "mean_absolute_difference_as_percent_of_the_mean_size": 1.3, "mean_absolute_difference_in_changes_between_members_as_percent_of_their_mean_size": 10.2}, "HSE06 against r²SCAN+rVV10": {"on_each_member's_sign": {"agree": 5, "disagree": 0}, "on_each_pair's_order": {"agree": 10, "disagree": 0}, "mean_difference": 0.0042, "mean_absolute_difference_as_percent_of_the_mean_size": 1.3, "mean_absolute_difference_in_changes_between_members_as_percent_of_their_mean_size": 10.1}}}, {"quantity": "the film's energy over the compound's usual crystal, against free HF and H2O at 0 K, in meV per cation", "methods_and_checks": ["Single points, in VASP unless another code is named, on r²SCAN+rVV10 structures that the learned potential PET-MAD searched, at 0 K with static nuclei. One-shot HSE06 is HSE06's energy and levels on r²SCAN+rVV10's orbitals, without self-consistency. It hasn't been checked against measurements. A search with twice the effort, from another seed, found a lower form, by over 0.02 J/m², in 3 of 34 films with an ending or moved ions that keep their phase. The largest gain was 0.09 J/m², or 8% of their mean surface energy. The records give the forms so found, but a film with no such start may have missed as much."], "members": [{"member": "monoclinic (P2₁/c), (001)", "r²SCAN+rVV10": -198.2, "r²SCAN": -227.8, "PBEsol": -188.6, "LDA": -214.0, "one-shot HSE06": -201.8, "HSE06": -202.7}, {"member": "polar orthorhombic (Pca2₁), (001)", "note": "It has left its phase, as it was cut, and its middle fits the monoclinic (P2₁/c) crystal.", "r²SCAN+rVV10": -253.2, "r²SCAN": -277.9, "PBEsol": -235.5, "LDA": -290.6, "one-shot HSE06": -258.5, "HSE06": -259.5}, {"member": "polar orthorhombic (Pca2₁), (010)", "note": "It lies on another cut of the crystal than the one that breaks the fewest bonds, on which it ended higher or left its phase. Like films may lie on either cut, and a difference between them can be mainly due to that. The bare film that its change counts from lies on another cut of the crystal, so that change includes rearranging the film from one cut to the other. The bare film that its change counts from is only metastable, 0.12 J/m² over one that has left the phase, in r²SCAN+rVV10.", "r²SCAN+rVV10": -234.1, "r²SCAN": -248.7, "PBEsol": -195.9, "LDA": -240.4, "one-shot HSE06": -206.1, "HSE06": -206.4}, {"member": "polar orthorhombic (Pca2₁), (100)", "r²SCAN+rVV10": -178.0, "r²SCAN": -191.7, "PBEsol": -148.9, "LDA": -185.9, "one-shot HSE06": -150.6, "HSE06": -151.2}, {"member": "tetragonal (P4₂/nmc), (001)", "note": "A film that we count as having left this phase is 0.41 J/m² lower in r²SCAN+rVV10. Any faces with which it leaves its phase are passed over, so its faces needn't be those that it has at other thicknesses.", "r²SCAN+rVV10": -78.3, "r²SCAN": -87.4, "PBEsol": -46.2, "LDA": -110.5, "one-shot HSE06": -36.6, "HSE06": -38.9}, {"member": "tetragonal (P4₂/nmc), (110)", "note": "A film that we count as having left this phase is 0.27 J/m² lower in r²SCAN+rVV10. Any faces with which it leaves its phase are passed over, so its faces needn't be those that it has at other thicknesses. The bare film that its change counts from is only metastable, 0.56 J/m² over one that has left the phase, in r²SCAN+rVV10.", "r²SCAN+rVV10": -186.7, "r²SCAN": -198.3, "PBEsol": -151.9, "LDA": -205.6, "one-shot HSE06": -155.4, "HSE06": -156.8}], "agreement": {"margin": 3.0, "all methods": {"on_each_member's_sign": {"agree": 6, "disagree": 0}, "on_each_pair's_order": {"agree": 14, "disagree": 0, "too_close_to_tell": 1}}, "r²SCAN against r²SCAN+rVV10": {"on_each_member's_sign": {"agree": 6, "disagree": 0}, "on_each_pair's_order": {"agree": 15, "disagree": 0}, "mean_difference": -17.2, "mean_absolute_difference_as_percent_of_the_mean_size": 9.2, "mean_absolute_difference_in_changes_between_members_as_percent_of_their_mean_size": 13.5}, "PBEsol against r²SCAN+rVV10": {"on_each_member's_sign": {"agree": 6, "disagree": 0}, "on_each_pair's_order": {"agree": 14, "disagree": 0, "too_close_to_tell": 1}, "mean_difference": 26.9, "mean_absolute_difference_as_percent_of_the_mean_size": 14.3, "mean_absolute_difference_in_changes_between_members_as_percent_of_their_mean_size": 18.7}, "LDA against r²SCAN+rVV10": {"on_each_member's_sign": {"agree": 6, "disagree": 0}, "on_each_pair's_order": {"agree": 15, "disagree": 0}, "mean_difference": -19.8, "mean_absolute_difference_as_percent_of_the_mean_size": 10.5, "mean_absolute_difference_in_changes_between_members_as_percent_of_their_mean_size": 22.0}, "one-shot HSE06 against r²SCAN+rVV10": {"on_each_member's_sign": {"agree": 6, "disagree": 0}, "on_each_pair's_order": {"agree": 15, "disagree": 0}, "mean_difference": 19.9, "mean_absolute_difference_as_percent_of_the_mean_size": 12.2, "mean_absolute_difference_in_changes_between_members_as_percent_of_their_mean_size": 32.3}, "HSE06 against r²SCAN+rVV10": {"on_each_member's_sign": {"agree": 6, "disagree": 0}, "on_each_pair's_order": {"agree": 15, "disagree": 0}, "mean_difference": 18.8, "mean_absolute_difference_as_percent_of_the_mean_size": 11.9, "mean_absolute_difference_in_changes_between_members_as_percent_of_their_mean_size": 31.5}}}, {"quantity": "the film's gap, in eV", "methods_and_checks": ["Single points, in VASP unless another code is named, on r²SCAN+rVV10 structures that the learned potential PET-MAD searched, at 0 K with static nuclei. One-shot HSE06 is HSE06's energy and levels on r²SCAN+rVV10's orbitals, without self-consistency. The crystals' ionisation energies in HSE06, one-shot or self-consistent, against 9 from photoemission on oxides and GaN: 7% off on average (our mark is 10%), and 3 are too large in size; the changes between them are 71% off (mark 50%), and 24 of 27 go the right way. This missed our marks. A search with twice the effort, from another seed, found a lower form, by over 0.02 J/m², in 3 of 34 films with an ending or moved ions that keep their phase. The largest gain was 0.09 J/m², or 8% of their mean surface energy. The records give the forms so found, but a film with no such start may have missed as much. One-shot gaps are wider than self-consistent ones by 10% in TiO2, 32% in CeO2, and within 5% of them in our other compounds that had both."], "members": [{"member": "monoclinic (P2₁/c), (001)", "r²SCAN+rVV10": 4.33, "one-shot HSE06": 5.53, "HSE06": 5.44}, {"member": "polar orthorhombic (Pca2₁), (001)", "note": "It has left its phase, as it was cut, and its middle fits the monoclinic (P2₁/c) crystal.", "r²SCAN+rVV10": 4.35, "one-shot HSE06": 5.55, "HSE06": 5.45}, {"member": "polar orthorhombic (Pca2₁), (010)", "note": "It lies on another cut of the crystal than the one that breaks the fewest bonds, on which it ended higher or left its phase. Like films may lie on either cut, and a difference between them can be mainly due to that. The bare film that its change counts from lies on another cut of the crystal, so that change includes rearranging the film from one cut to the other. The bare film that its change counts from is only metastable, 0.12 J/m² over one that has left the phase, in r²SCAN+rVV10.", "r²SCAN+rVV10": 4.59, "one-shot HSE06": 5.83, "HSE06": 5.74}, {"member": "polar orthorhombic (Pca2₁), (100)", "r²SCAN+rVV10": 4.44, "one-shot HSE06": 5.67, "HSE06": 5.58}, {"member": "tetragonal (P4₂/nmc), (001)", "note": "A film that we count as having left this phase is 0.41 J/m² lower in r²SCAN+rVV10. Any faces with which it leaves its phase are passed over, so its faces needn't be those that it has at other thicknesses.", "r²SCAN+rVV10": 4.45, "one-shot HSE06": 5.77, "HSE06": 5.61}, {"member": "tetragonal (P4₂/nmc), (110)", "note": "A film that we count as having left this phase is 0.27 J/m² lower in r²SCAN+rVV10. Any faces with which it leaves its phase are passed over, so its faces needn't be those that it has at other thicknesses. The bare film that its change counts from is only metastable, 0.56 J/m² over one that has left the phase, in r²SCAN+rVV10.", "r²SCAN+rVV10": 4.72, "one-shot HSE06": 6.01, "HSE06": 5.9}], "agreement": {"margin": 0.05, "all methods": {"on_each_member's_sign": {"agree": 6, "disagree": 0}, "on_each_pair's_order": {"agree": 13, "disagree": 0, "too_close_to_tell": 2}}, "one-shot HSE06 against r²SCAN+rVV10": {"on_each_member's_sign": {"agree": 6, "disagree": 0}, "on_each_pair's_order": {"agree": 13, "disagree": 0, "too_close_to_tell": 2}, "mean_difference": 1.25, "mean_absolute_difference_as_percent_of_the_mean_size": 27.8, "mean_absolute_difference_in_changes_between_members_as_percent_of_their_mean_size": 32.8}, "HSE06 against r²SCAN+rVV10": {"on_each_member's_sign": {"agree": 6, "disagree": 0}, "on_each_pair's_order": {"agree": 13, "disagree": 0, "too_close_to_tell": 2}, "mean_difference": 1.14, "mean_absolute_difference_as_percent_of_the_mean_size": 25.4, "mean_absolute_difference_in_changes_between_members_as_percent_of_their_mean_size": 20.9}}}, {"quantity": "the crystal's ionisation energy through the film's faces, as their mean, in eV", "methods_and_checks": ["Single points, in VASP unless another code is named, on r²SCAN+rVV10 structures that the learned potential PET-MAD searched, at 0 K with static nuclei. One-shot HSE06 is HSE06's energy and levels on r²SCAN+rVV10's orbitals, without self-consistency. The crystals' ionisation energies in HSE06, one-shot or self-consistent, against 9 from photoemission on oxides and GaN: 7% off on average (our mark is 10%), and 3 are too large in size; the changes between them are 71% off (mark 50%), and 24 of 27 go the right way. This missed our marks. A search with twice the effort, from another seed, found a lower form, by over 0.02 J/m², in 3 of 34 films with an ending or moved ions that keep their phase. The largest gain was 0.09 J/m², or 8% of their mean surface energy. The records give the forms so found, but a film with no such start may have missed as much. One-shot gaps are wider than self-consistent ones by 10% in TiO2, 32% in CeO2, and within 5% of them in our other compounds that had both."], "members": [{"member": "monoclinic (P2₁/c), (001)", "r²SCAN+rVV10": 9.42, "one-shot HSE06": 10.16, "HSE06": 10.27}, {"member": "polar orthorhombic (Pca2₁), (001)", "note": "It has left its phase, as it was cut, and its middle fits the monoclinic (P2₁/c) crystal."}, {"member": "polar orthorhombic (Pca2₁), (010)", "note": "It lies on another cut of the crystal than the one that breaks the fewest bonds, on which it ended higher or left its phase. Like films may lie on either cut, and a difference between them can be mainly due to that. The bare film that its change counts from lies on another cut of the crystal, so that change includes rearranging the film from one cut to the other. The bare film that its change counts from is only metastable, 0.12 J/m² over one that has left the phase, in r²SCAN+rVV10.", "r²SCAN+rVV10": 8.06, "one-shot HSE06": 8.81, "HSE06": 8.86}, {"member": "polar orthorhombic (Pca2₁), (100)", "r²SCAN+rVV10": 9.41, "one-shot HSE06": 10.16, "HSE06": 10.28}, {"member": "tetragonal (P4₂/nmc), (001)", "note": "A film that we count as having left this phase is 0.41 J/m² lower in r²SCAN+rVV10. Any faces with which it leaves its phase are passed over, so its faces needn't be those that it has at other thicknesses.", "r²SCAN+rVV10": 8.78, "one-shot HSE06": 9.49, "HSE06": 9.57}, {"member": "tetragonal (P4₂/nmc), (110)", "note": "A film that we count as having left this phase is 0.27 J/m² lower in r²SCAN+rVV10. Any faces with which it leaves its phase are passed over, so its faces needn't be those that it has at other thicknesses. The bare film that its change counts from is only metastable, 0.56 J/m² over one that has left the phase, in r²SCAN+rVV10.", "r²SCAN+rVV10": 8.28, "one-shot HSE06": 8.98, "HSE06": 9.04}], "agreement": {"margin": 0.05, "all methods": {"on_each_member's_sign": {"agree": 5, "disagree": 0}, "on_each_pair's_order": {"agree": 9, "disagree": 0, "too_close_to_tell": 1}}, "one-shot HSE06 against r²SCAN+rVV10": {"on_each_member's_sign": {"agree": 5, "disagree": 0}, "on_each_pair's_order": {"agree": 9, "disagree": 0, "too_close_to_tell": 1}, "mean_difference": 0.73, "mean_absolute_difference_as_percent_of_the_mean_size": 8.3, "mean_absolute_difference_in_changes_between_members_as_percent_of_their_mean_size": 3.6}, "HSE06 against r²SCAN+rVV10": {"on_each_member's_sign": {"agree": 5, "disagree": 0}, "on_each_pair's_order": {"agree": 9, "disagree": 0, "too_close_to_tell": 1}, "mean_difference": 0.814, "mean_absolute_difference_as_percent_of_the_mean_size": 9.3, "mean_absolute_difference_in_changes_between_members_as_percent_of_their_mean_size": 7.3}}}, {"quantity": "the energy of the change from the bare film, against free HF and H2O at 0 K, in eV for each (O replaced by 2 F)", "methods_and_checks": ["Single points, in VASP unless another code is named, on r²SCAN+rVV10 structures that the learned potential PET-MAD searched, at 0 K with static nuclei. One-shot HSE06 is HSE06's energy and levels on r²SCAN+rVV10's orbitals, without self-consistency. It hasn't been checked against measurements. A search with twice the effort, from another seed, found a lower form, by over 0.02 J/m², in 3 of 34 films with an ending or moved ions that keep their phase. The largest gain was 0.09 J/m², or 8% of their mean surface energy. The records give the forms so found, but a film with no such start may have missed as much."], "members": [{"member": "monoclinic (P2₁/c), (001)", "r²SCAN+rVV10": -2.398, "r²SCAN": -2.303, "PBEsol": -2.102, "LDA": -2.442, "one-shot HSE06": -2.091, "HSE06": -2.093}, {"member": "polar orthorhombic (Pca2₁), (010)", "note": "It lies on another cut of the crystal than the one that breaks the fewest bonds, on which it ended higher or left its phase. Like films may lie on either cut, and a difference between them can be mainly due to that. The bare film that its change counts from lies on another cut of the crystal, so that change includes rearranging the film from one cut to the other. The bare film that its change counts from is only metastable, 0.12 J/m² over one that has left the phase, in r²SCAN+rVV10.", "r²SCAN+rVV10": -2.917, "r²SCAN": -2.839, "PBEsol": -2.501, "LDA": -2.812, "one-shot HSE06": -2.608, "HSE06": -2.608}, {"member": "polar orthorhombic (Pca2₁), (100)", "r²SCAN+rVV10": -2.365, "r²SCAN": -2.266, "PBEsol": -2.05, "LDA": -2.372, "one-shot HSE06": -2.027, "HSE06": -2.029}, {"member": "tetragonal (P4₂/nmc), (001)", "note": "A film that we count as having left this phase is 0.41 J/m² lower in r²SCAN+rVV10. Any faces with which it leaves its phase are passed over, so its faces needn't be those that it has at other thicknesses.", "r²SCAN+rVV10": -2.055, "r²SCAN": -1.946, "PBEsol": -1.729, "LDA": -2.148, "one-shot HSE06": -1.688, "HSE06": -1.693}, {"member": "tetragonal (P4₂/nmc), (110)", "note": "A film that we count as having left this phase is 0.27 J/m² lower in r²SCAN+rVV10. Any faces with which it leaves its phase are passed over, so its faces needn't be those that it has at other thicknesses. The bare film that its change counts from is only metastable, 0.56 J/m² over one that has left the phase, in r²SCAN+rVV10.", "r²SCAN+rVV10": -2.813, "r²SCAN": -2.692, "PBEsol": -2.447, "LDA": -2.864, "one-shot HSE06": -2.456, "HSE06": -2.458}], "agreement": {"margin": 0.03, "all methods": {"on_each_member's_sign": {"agree": 5, "disagree": 0}, "on_each_pair's_order": {"agree": 9, "disagree": 1}}, "r²SCAN against r²SCAN+rVV10": {"on_each_member's_sign": {"agree": 5, "disagree": 0}, "on_each_pair's_order": {"agree": 10, "disagree": 0}, "mean_difference": 0.1, "mean_absolute_difference_as_percent_of_the_mean_size": 4.0, "mean_absolute_difference_in_changes_between_members_as_percent_of_their_mean_size": 4.6}, "PBEsol against r²SCAN+rVV10": {"on_each_member's_sign": {"agree": 5, "disagree": 0}, "on_each_pair's_order": {"agree": 10, "disagree": 0}, "mean_difference": 0.344, "mean_absolute_difference_as_percent_of_the_mean_size": 13.7, "mean_absolute_difference_in_changes_between_members_as_percent_of_their_mean_size": 13.4}, "LDA against r²SCAN+rVV10": {"on_each_member's_sign": {"agree": 5, "disagree": 0}, "on_each_pair's_order": {"agree": 9, "disagree": 1}, "mean_difference": -0.018, "mean_absolute_difference_as_percent_of_the_mean_size": 2.4, "mean_absolute_difference_in_changes_between_members_as_percent_of_their_mean_size": 20.3}, "one-shot HSE06 against r²SCAN+rVV10": {"on_each_member's_sign": {"agree": 5, "disagree": 0}, "on_each_pair's_order": {"agree": 10, "disagree": 0}, "mean_difference": 0.336, "mean_absolute_difference_as_percent_of_the_mean_size": 13.4, "mean_absolute_difference_in_changes_between_members_as_percent_of_their_mean_size": 7.7}, "HSE06 against r²SCAN+rVV10": {"on_each_member's_sign": {"agree": 5, "disagree": 0}, "on_each_pair's_order": {"agree": 10, "disagree": 0}, "mean_difference": 0.333, "mean_absolute_difference_as_percent_of_the_mean_size": 13.3, "mean_absolute_difference_in_changes_between_members_as_percent_of_their_mean_size": 7.4}}}, {"quantity": "the mean surface stress, in N/m", "methods_and_checks": ["Single points, in VASP unless another code is named, on r²SCAN+rVV10 structures that the learned potential PET-MAD searched, at 0 K with static nuclei. One-shot HSE06 is HSE06's energy and levels on r²SCAN+rVV10's orbitals, without self-consistency. It hasn't been checked against measurements. A search with twice the effort, from another seed, found a lower form, by over 0.02 J/m², in 3 of 34 films with an ending or moved ions that keep their phase. The largest gain was 0.09 J/m², or 8% of their mean surface energy. The records give the forms so found, but a film with no such start may have missed as much."], "members": [{"member": "monoclinic (P2₁/c), (001)", "r²SCAN+rVV10": -0.6}, {"member": "polar orthorhombic (Pca2₁), (001)", "note": "It has left its phase, as it was cut, and its middle fits the monoclinic (P2₁/c) crystal."}, {"member": "polar orthorhombic (Pca2₁), (010)", "note": "It lies on another cut of the crystal than the one that breaks the fewest bonds, on which it ended higher or left its phase. Like films may lie on either cut, and a difference between them can be mainly due to that. The bare film that its change counts from lies on another cut of the crystal, so that change includes rearranging the film from one cut to the other. The bare film that its change counts from is only metastable, 0.12 J/m² over one that has left the phase, in r²SCAN+rVV10.", "r²SCAN+rVV10": 0.6}, {"member": "polar orthorhombic (Pca2₁), (100)", "r²SCAN+rVV10": -0.03}, {"member": "tetragonal (P4₂/nmc), (001)", "note": "A film that we count as having left this phase is 0.41 J/m² lower in r²SCAN+rVV10. Any faces with which it leaves its phase are passed over, so its faces needn't be those that it has at other thicknesses.", "r²SCAN+rVV10": -1.8}, {"member": "tetragonal (P4₂/nmc), (110)", "note": "A film that we count as having left this phase is 0.27 J/m² lower in r²SCAN+rVV10. Any faces with which it leaves its phase are passed over, so its faces needn't be those that it has at other thicknesses. The bare film that its change counts from is only metastable, 0.56 J/m² over one that has left the phase, in r²SCAN+rVV10.", "r²SCAN+rVV10": -0.59}]}, {"quantity": "the vacuum's level beside the polarisation's negative face, over that beside its positive one, in eV", "methods_and_checks": ["Single points, in VASP unless another code is named, on r²SCAN+rVV10 structures that the learned potential PET-MAD searched, at 0 K with static nuclei. One-shot HSE06 is HSE06's energy and levels on r²SCAN+rVV10's orbitals, without self-consistency. It hasn't been checked against measurements. A search with twice the effort, from another seed, found a lower form, by over 0.02 J/m², in 3 of 34 films with an ending or moved ions that keep their phase. The largest gain was 0.09 J/m², or 8% of their mean surface energy. The records give the forms so found, but a film with no such start may have missed as much."], "members": [{"member": "polar orthorhombic (Pca2₁), (001)", "note": "It has left its phase, as it was cut, and its middle fits the monoclinic (P2₁/c) crystal.", "r²SCAN+rVV10": 0.0, "r²SCAN": 0.0, "PBEsol": 0.0, "LDA": 0.0}, {"member": "polar orthorhombic (Pca2₁), (100)", "r²SCAN+rVV10": 0.19, "r²SCAN": 0.19, "PBEsol": 0.16, "LDA": 0.18}], "agreement": {"margin": 0.05, "all methods": {"on_each_member's_sign": {"agree": 1, "disagree": 0, "too_close_to_tell": 1}, "on_each_pair's_order": {"agree": 1, "disagree": 0}}, "r²SCAN against r²SCAN+rVV10": {"on_each_member's_sign": {"agree": 1, "disagree": 0, "too_close_to_tell": 1}, "on_each_pair's_order": {"agree": 1, "disagree": 0}, "mean_difference": 0.0, "mean_absolute_difference_as_percent_of_the_mean_size": 0.0, "mean_absolute_difference_in_changes_between_members_as_percent_of_their_mean_size": 0.0}, "PBEsol against r²SCAN+rVV10": {"on_each_member's_sign": {"agree": 1, "disagree": 0, "too_close_to_tell": 1}, "on_each_pair's_order": {"agree": 1, "disagree": 0}, "mean_difference": -0.015, "mean_absolute_difference_as_percent_of_the_mean_size": 15.8, "mean_absolute_difference_in_changes_between_members_as_percent_of_their_mean_size": 15.8}, "LDA against r²SCAN+rVV10": {"on_each_member's_sign": {"agree": 1, "disagree": 0, "too_close_to_tell": 1}, "on_each_pair's_order": {"agree": 1, "disagree": 0}, "mean_difference": -0.005, "mean_absolute_difference_as_percent_of_the_mean_size": 5.3, "mean_absolute_difference_in_changes_between_members_as_percent_of_their_mean_size": 5.3}}}, {"quantity": "the polar shift in the film's middle, as a percentage of the crystal's", "methods_and_checks": ["Single points, in VASP unless another code is named, on r²SCAN+rVV10 structures that the learned potential PET-MAD searched, at 0 K with static nuclei. One-shot HSE06 is HSE06's energy and levels on r²SCAN+rVV10's orbitals, without self-consistency. It hasn't been checked against measurements. A search with twice the effort, from another seed, found a lower form, by over 0.02 J/m², in 3 of 34 films with an ending or moved ions that keep their phase. The largest gain was 0.09 J/m², or 8% of their mean surface energy. The records give the forms so found, but a film with no such start may have missed as much."], "members": [{"member": "polar orthorhombic (Pca2₁), (001)", "note": "It has left its phase, as it was cut, and its middle fits the monoclinic (P2₁/c) crystal."}, {"member": "polar orthorhombic (Pca2₁), (010)", "note": "It lies on another cut of the crystal than the one that breaks the fewest bonds, on which it ended higher or left its phase. Like films may lie on either cut, and a difference between them can be mainly due to that. The bare film that its change counts from lies on another cut of the crystal, so that change includes rearranging the film from one cut to the other. The bare film that its change counts from is only metastable, 0.12 J/m² over one that has left the phase, in r²SCAN+rVV10.", "r²SCAN+rVV10": 99.0}, {"member": "polar orthorhombic (Pca2₁), (100)", "r²SCAN+rVV10": 100.0}]}]}